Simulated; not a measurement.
{"formula": "SrNi2O4", "space_group": "P2_1/m", "property": "dielectric response", "method": {"name": "r²SCAN+U (U = 2.4 eV on Ni) finite displacements for the vibrations and the Born charges, by forces and Berry phases, and HSE06 perturbation theory for the electronic permittivity, at 0 K, in its magnetic order", "program": "dft", "known_error": "In our tests of this method on magnetic insulators in which HSE06 gave a value, most of them with a U, the electronic permittivity was typically 5% from the measured one (12 crystals, whose mean errors reached 10%), and the static one typically 7% (15, many measured at room temperature, whose mean errors reached 21%)."}, "notes": ["Perturbation theory here doesn't take r²SCAN with spin, so the electronic permittivity is HSE06's, on the same structure.", "The indices and the reflectance, at normal incidence, hold well below the gap and above the vibrations, and the polarisability is by Clausius and Mossotti's relation. A single permittivity is a mean over directions, and the single index and the reflectance follow from the mean electronic permittivity. The principal indices are listed lowest first, and the birefringence is their spread.", "Tensors have x along a and y in the plane of a and b, and a Born tensor is that of the atom at its site's listed position, with a row for each direction of the field. An element's sites are numbered in the structure's order.", "The listed frequencies are harmonic, at Γ and transverse, with each degenerate set given once. Stability away from Γ wasn't calculated.", "The remaining notes are on the crystal's structure and ground state.", "In our tests on oxides, the gap in r²SCAN with a U missed measured ones by 0.5 eV on average, and was about as often too wide as too narrow.", "r²SCAN+U can choose the wrong magnetic order, or give one to a crystal that really has none.", "With a U, an order of the d orbitals can distort a crystal far more than it really does."], "caution": "Some of these results are doubtful; see the notes after them.", "values": {"static_permittivity": 10.7, "electronic_permittivity": 5.21, "ionic_permittivity": 5.53, "refractive_index": 2.28, "principal_refractive_indices": [1.952, 2.35, 2.508], "birefringence": 0.555, "reflectance_below_the_gap": 0.153, "electronic_polarisability_Å3_per_formula_unit": 11.7, "static_permittivity_tensor": [[10.9, 0, 0.5], [0, 8.41, 0], [0.5, 0, 12.9]], "electronic_permittivity_tensor": [[6.25, 0, -0.16], [0, 3.81, 0], [-0.16, 0, 5.56]], "born_charges_e": [{"site": "Sr1", "mean": 2.72, "tensor": [[2.03, 0, 0.03], [0, 4.13, 0], [0.28, 0, 2.0]]}, {"site": "Sr2", "mean": 2.78, "tensor": [[2.03, 0, 0.02], [0, 4.13, 0], [-0.34, 0, 2.17]]}, {"site": "Ni1", "mean": 2.26, "tensor": [[2.94, -0.27, 0.27], [0.04, 0.84, 0.25], [0.4, 0.33, 3.0]]}, {"site": "Ni2", "mean": 2.23, "tensor": [[2.98, -0.3, -0.03], [0.07, 0.76, 0.16], [0.23, 0.14, 2.95]]}, {"site": "Ni3", "mean": 2.14, "tensor": [[2.86, -0.43, -0.26], [-0.07, 0.91, -0.23], [-0.6, -0.29, 2.66]]}, {"site": "O1", "mean": -1.72, "tensor": [[-2.03, -0.31, 0.39], [-0.2, -1.27, 0.19], [0.52, 0.31, -1.86]]}, {"site": "O2", "mean": -1.77, "tensor": [[-2.12, 0.05, 0.24], [0.28, -1.34, 0.12], [0.16, 0.19, -1.86]]}, {"site": "O3", "mean": -1.8, "tensor": [[-1.79, 0.14, -0.04], [0, -1.64, 0.09], [-0.03, 0.19, -1.96]]}, {"site": "O4", "mean": -1.84, "tensor": [[-1.9, 0.24, -0.48], [0.07, -1.6, 0.16], [-0.33, 0.29, -2.03]]}], "infrared_active_frequencies_cm-1": [51, 73, 78, 119, 141, 149, 160, 169, 210, 219, 228, 239, 239, 249, 252, 271, 271, 294, 296, 352, 360, 368, 377, 387, 390, 391, 394, 414, 421, 475, 485, 512, 516, 518, 519, 532, 540, 550, 556, 564, 577, 611, 619, 631, 666], "permittivity_that_each_adds": [0.03, 0.0, 1.25, 0.33, 0.02, 0.07, 0.02, 0.03, 0.3, 0.69, 0.02, 0.1, 0.05, 0.0, 0.28, 0.16, 0.04, 0.0, 0.0, 0.0, 0.18, 0.03, 0.16, 0.0, 0.02, 0.01, 0.12, 0.0, 0.21, 0.01, 0.02, 0.0, 0.01, 0.08, 0.2, 0.01, 0.31, 0.0, 0.13, 0.1, 0.14, 0.0, 0.28, 0.11, 0.01], "other_optical_frequencies_cm-1": [64, 87, 143, 147, 155, 209, 215, 224, 233, 239, 263, 270, 291, 294, 336, 338, 364, 367, 391, 396, 409, 415, 424, 427, 454, 456, 520, 526, 544, 546, 546, 552, 592, 604, 615, 618], "highest_polar_longitudinal_frequency_cm-1": 682}, "structure": {"cell": {"a": 4.979, "b": 11.416, "c": 5.923, "beta": 90.42}, "sites": [["Sr", "2e", 0.1245, 0.25, 0.2922], ["Sr", "2e", 0.5392, 0.25, 0.8], ["Ni", "2a", 0, 0, 0], ["Ni", "2c", 0, 0, 0.5], ["Ni", "4f", 0.4991, 0.0062, 0.2523], ["O", "4f", 0.1782, 0.5829, 0.2769], ["O", "4f", 0.1824, 0.5906, 0.7809], ["O", "4f", 0.3199, 0.0949, 0.0288], ["O", "4f", 0.3239, 0.0925, 0.5338]], "relaxed_in": "r²SCAN+U (U = 2.4 eV on Ni)", "starting_structure": "a guess, made by putting other elements into a known structure and scaling its cell"}, "ground_state": {"method": "r²SCAN+U", "program": "dft", "energy_above_hull_meV_per_atom": 57, "magnetic_order": "ferromagnetic", "kind_of_order_is_decided_in_this_method": false}, "notes_on_the_results": {"notes": ["Of the 5.53 that the ions add to the mean permittivity, 1.25 comes from the vibration at 78 cm⁻¹ (kinetic energy 73% Sr and 17% Ni) and 0.69 from that at 219 cm⁻¹ (37% Sr, 34% Ni and 29% O). The polar vibrations' mean frequency, weighted by what each adds and taken over inverse squares, is 141 cm⁻¹.", "The lowest optical vibration's kinetic energy is 66% Ni and 34% O, and the highest one's 76% O and 24% Ni.", "Where the gap without exact exchange is narrow or closed, as it is here, HSE06's electronic permittivity can be far off.", "The structure's symmetry forbids piezoelectricity.", "For comparison, the crystal was relaxed again and calculated wholly in PBEsol, with a U of 6.2 eV on Ni. Its volume there is 0.5% smaller. Its gap on the k-mesh is then 0.28 eV. That gives a mean electronic permittivity of 8.09 and a static one of 13.3, with the lowest vibration at 51 cm⁻¹. That relaxation, and any run in PBEsol with phonons or Berry phases, count in this record's times, but not in its values.", "The remaining notes are on the crystal's structure and ground state.", "The crystal's relaxation began in space group Pmmn with 28 atoms in the primitive cell, and didn't keep that symmetry.", "The magnetic order is undecided, since the lowest states are too close to rank with confidence.", "The gap depends on the order: in r²SCAN+U and on the same k-points, another state, with opposed spins and no net moment, has a gap that is 0.11 eV wider."]}, "run_times": {"this_property": ["r²SCAN+U finite-difference Γ-point phonons with their ground state (28 atoms, 120 k-points, spin-polarised): 37 min on 16 vCPUs (AMD EPYC).", "r²SCAN+U single point with Berry-phase polarisation, 45 runs (28 atoms, 224 k-points, spin-polarised): 63 s to 3.1 min each on 16 vCPUs (AMD EPYC), summing to 1.7 h.", "HSE06 single point (28 atoms, 24 k-points, spin-polarised): 8.6 min on 16 vCPUs (AMD EPYC).", "HSE06 DFPT permittivity and Born charges with their ground state (28 atoms, 24 k-points, further k-points of its own for the field's response, spin-polarised): 13 min on 32 vCPUs (AMD EPYC).", "PBEsol+U single point, 2 runs (28 atoms, 24 k-points, spin-polarised): 29 to 30 s each on 4 vCPUs (AMD EPYC).", "PBEsol+U single point, 2 runs (28 atoms, spin-polarised): 30 s (120 k-points) and 31 s (128 k-points) on 16 vCPUs (AMD EPYC).", "PBEsol+U search for the lowest filling of the orbitals (28 atoms, 8 k-points, spin-polarised, light settings): 37 s on 4 vCPUs (AMD EPYC).", "PBEsol+U relaxation (28 atoms, 60 k-points, spin-polarised, 7 steps): 36 s on 16 vCPUs (AMD EPYC).", "PBEsol+U single point with band energies, 3 runs (28 atoms, 120 k-points, spin-polarised): from 28 s (bands at 10 k-points) to 72 s (bands at 152 k-points) on 16 vCPUs (AMD EPYC), summing to 2.2 min.", "PBEsol+U DFPT Γ-point phonons, permittivity and Born charges with their ground state (28 atoms, 120 k-points, further k-points of its own for the field's response, spin-polarised): 16 min on 16 vCPUs (AMD EPYC).", "Together these used 52 vCPU-hours."]}}